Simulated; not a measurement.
{"material": "amorphous Si₀.₅Sm₀.₅O₁.₂₇N₀.₃₂ on GaN", "family": "amorphous insulators on GaN and silicon carbide", "design": {"channel": "GaN", "host": "Sm", "guest": "Si", "share": 0.5, "nitrogen": 0.2}, "what": "one periodic stack of amorphous Si₀.₅Sm₀.₅O₁.₂₇N₀.₃₂ and GaN(0001), with two interfaces", "formula": "Ga120Sm22H18N136O62Si22", "method": "Quenched from the melt with the learned potential PET-MAD, and partly relaxed in r²SCAN (our DFT code) with the channel's inner planes held. The barriers use this stack's line-up, HSE06 edges for the channel, and dielectric-dependent PBE0 edges for the vibrating glass. The channel is two mirrored halves, whose backs are capped with hydrogen and face each other across a gap.", "check_against_measurements": {"summary": "Barriers for holes were compared with 18 photoemission values from three groups, mostly of simple oxides on GaN. A change of insulator within one group's values was 0.63 eV off, against 1.03 eV for predicting no change, but among the metal oxides alone it was hardly better than predicting no change. Barriers for electrons failed the same check (1.6 eV off, no better than no change), and oxynitrides, the interface's own dipole and the other properties are unchecked.", "properties": {"barrier for holes": {"bar": "missed, with an error in a change of 0.63 eV, where 0.5 was allowed and predicting no change gives 1.03", "least_change_taken_as_resolved": "0.65 eV"}}, "failed": {"barrier for electrons": "an error in a change of 1.63 eV, against a bar of 0.50 and 1.60 for predicting no change"}}, "known_limit": "Against 12 measured cases on GaN and SiC, ten of this method's conduction edges were within about 0.8 eV, as often high as low. MgO's was about 3 eV too low, and that of an oxide of Al and Ti 1.5 eV too high. So a change in the barrier for electrons between insulators was no better than predicting none. Where our DFT code holds a lanthanide's 4f shell in the core, it uses pslibrary's PAW files with an added f projector. That projector was set by agreement with VASP, so a repeat in VASP isn't wholly independent.", "caveats": ["The learned potential treated Sm as Y. DFT has Sm with its 4f shell in the core, so the edges leave out any 4f levels.", "By our own rule, a cell is partly crystallised if its cations' strongest Bragg peak is over half a perfect crystal's. Glassy ones have 0.15 to 0.4 of it, and some lie between.", "The hybrid's gaps of these glasses can miss those of real films by about 2 eV either way. Silica's is 9.9 eV against a measured 8.9 (Afanas'ev and Stesmans, 2000), and MgO's barriers on GaN are 2.3 eV for holes and 0.1 for electrons, against a measured 1.2 and 2.8 (Supardan and colleagues, 2019)."], "against_photoemission": "This very pair wasn't compared. In the check's SiO₂ on GaN, the barrier for holes is within 0.1 eV of the median of 2 series of measurements (whose values span 1.2 eV). Nitrogen moves the valence edge, and this design may miss by another amount.", "quench_ps": 13.8, "partly_crystallised": false, "strongest_bragg_peak_of_the_cations": 0.169, "barriers_ev": {"electrons": 0.962, "holes": 1.32}, "r2scan_gap_at_one_k_point_ev": 2.08, "largest_force_left_ev_angstrom": 0.825, "structure_from_learned_potential": {"lattice_angstrom": [[9.567, 5.524, 0.0], [-9.567, 5.524, 0.0], [0.0, 0.0, 45.877]], "sites_fractional": [["Ga", 0.9932, 0.4951, 0.6124], ["Ga", 0.1588, 0.83, 0.6125], ["Ga", 0.9943, 0.9933, 0.608], ["Ga", 0.1624, 0.3262, 0.6089], ["Ga", 0.323, 0.655, 0.608], ["Ga", 0.3307, 0.1627, 0.6092], ["Ga", 0.4915, 0.4983, 0.6154], ["Ga", 0.6634, 0.8326, 0.6137], ["Ga", 0.4873, 0.9849, 0.6111], ["Ga", 0.6563, 0.3259, 0.6134], ["Ga", 0.8233, 0.6596, 0.6138], ["Ga", 0.8278, 0.1635, 0.6143], ["N", 0.1578, 0.6632, 0.5976], ["N", 0.3253, 0.9938, 0.5971], ["N", 0.1632, 0.1597, 0.5955], ["N", 0.3286, 0.4911, 0.596], ["N", 0.4945, 0.8224, 0.5971], ["N", 0.495, 0.3336, 0.5985], ["N", 0.6601, 0.6643, 0.5995], ["N", 0.8282, 0.9978, 0.5981], ["N", 0.6575, 0.1583, 0.5989], ["N", 0.8258, 0.4932, 0.5983], ["N", 0.9904, 0.8232, 0.5973], ["N", 0.9961, 0.3311, 0.5982], ["Ga", 0.1647, 0.6662, 0.555], ["Ga", 0.3323, 0.9988, 0.5547], ["Ga", 0.1667, 0.166, 0.5537], ["Ga", 0.334, 0.4985, 0.5543], ["Ga", 0.5004, 0.8323, 0.5548], ["Ga", 0.5003, 0.3347, 0.5556], ["Ga", 0.6658, 0.6665, 0.5564], ["Ga", 0.8317, 0.9999, 0.5553], ["Ga", 0.6659, 0.1662, 0.556], ["Ga", 0.8322, 0.4993, 0.5557], ["Ga", 0.9985, 0.8308, 0.555], ["Ga", 0.999, 0.3333, 0.5553], ["N", 0.0, 0.5, 0.541], ["N", 0.1667, 0.8333, 0.541], ["N", 0.0, 0.0, 0.541], ["N", 0.1667, 0.3333, 0.541], ["N", 0.3333, 0.6667, 0.541], ["N", 0.3333, 0.1667, 0.541], ["N", 0.5, 0.5, 0.541], ["N", 0.6667, 0.8333, 0.541], ["N", 0.5, 0.0, 0.541], ["N", 0.6667, 0.3333, 0.541], ["N", 0.8333, 0.6667, 0.541], ["N", 0.8333, 0.1667, 0.541], ["Ga", 0.0, 0.5, 0.4984], ["Ga", 0.1667, 0.8333, 0.4984], ["Ga", 0.0, 0.0, 0.4984], ["Ga", 0.1667, 0.3333, 0.4984], ["Ga", 0.3333, 0.6667, 0.4984], ["Ga", 0.3333, 0.1667, 0.4984], ["Ga", 0.5, 0.5, 0.4984], ["Ga", 0.6667, 0.8333, 0.4984], ["Ga", 0.5, 0.0, 0.4984], ["Ga", 0.6667, 0.3333, 0.4984], ["Ga", 0.8333, 0.6667, 0.4984], ["Ga", 0.8333, 0.1667, 0.4984], ["N", 0.1667, 0.6667, 0.4844], ["N", 0.3333, 1.0, 0.4844], ["N", 0.1667, 0.1667, 0.4844], ["N", 0.3333, 0.5, 0.4844], ["N", 0.5, 0.8333, 0.4844], ["N", 0.5, 0.3333, 0.4844], ["N", 0.6667, 0.6667, 0.4844], ["N", 0.8333, 1.0, 0.4844], ["N", 0.6667, 0.1667, 0.4844], ["N", 0.8333, 0.5, 0.4844], ["N", 0.0, 0.8333, 0.4844], ["N", 1.0, 0.3333, 0.4844], ["Ga", 0.1667, 0.6667, 0.4417], ["Ga", 0.3333, 1.0, 0.4417], ["Ga", 0.1667, 0.1667, 0.4417], ["Ga", 0.3333, 0.5, 0.4417], ["Ga", 0.5, 0.8333, 0.4417], ["Ga", 0.5, 0.3333, 0.4417], ["Ga", 0.6667, 0.6667, 0.4417], ["Ga", 0.8333, 1.0, 0.4417], ["Ga", 0.6667, 0.1667, 0.4417], ["Ga", 0.8333, 0.5, 0.4417], ["Ga", 0.0, 0.8333, 0.4417], ["Ga", 1.0, 0.3333, 0.4417], ["N", 0.0, 0.5, 0.4278], ["N", 0.1667, 0.8333, 0.4278], ["N", 0.0, 0.0, 0.4278], ["N", 0.1667, 0.3333, 0.4278], ["N", 0.3333, 0.6667, 0.4278], ["N", 0.3333, 0.1667, 0.4278], ["N", 0.5, 0.5, 0.4278], ["N", 0.6667, 0.8333, 0.4278], ["N", 0.5, 0.0, 0.4278], ["N", 0.6667, 0.3333, 0.4278], ["N", 0.8333, 0.6667, 0.4278], ["N", 0.8333, 0.1667, 0.4278], ["Ga", 0.0, 0.5, 0.3851], ["Ga", 0.1667, 0.8333, 0.3851], ["Ga", 0.0, 0.0, 0.3851], ["Ga", 0.1667, 0.3333, 0.3851], ["Ga", 0.3333, 0.6667, 0.3851], ["Ga", 0.3333, 0.1667, 0.3851], ["Ga", 0.5, 0.5, 0.3851], ["Ga", 0.6667, 0.8333, 0.3851], ["Ga", 0.5, 0.0, 0.3851], ["Ga", 0.6667, 0.3333, 0.3851], ["Ga", 0.8333, 0.6667, 0.3851], ["Ga", 0.8333, 0.1667, 0.3851], ["N", 0.1667, 0.6667, 0.3712], ["N", 0.3333, 1.0, 0.3712], ["N", 0.1667, 0.1667, 0.3712], ["N", 0.3333, 0.5, 0.3712], ["N", 0.5, 0.8333, 0.3712], ["N", 0.5, 0.3333, 0.3712], ["N", 0.6667, 0.6667, 0.3712], ["N", 0.8333, 1.0, 0.3712], ["N", 0.6667, 0.1667, 0.3712], ["N", 0.8333, 0.5, 0.3712], ["N", 0.0, 0.8333, 0.3712], ["N", 1.0, 0.3333, 0.3712], ["H", 0.3333, 1.0, 0.349], ["H", 0.1667, 0.1667, 0.349], ["H", 0.3333, 0.5, 0.349], ["H", 0.5, 0.8333, 0.349], ["H", 0.6667, 0.6667, 0.349], ["H", 0.6667, 0.1667, 0.349], ["H", 0.8333, 0.5, 0.349], ["H", 0.0, 0.8333, 0.349], ["H", 1.0, 0.3333, 0.349], ["Ga", 0.0082, 0.5083, 0.0038], ["Ga", 0.1758, 0.8389, 0.998], ["Ga", 0.0068, 0.0045, 0.0028], ["Ga", 0.1758, 0.34, 0.0057], ["Ga", 0.3394, 0.6687, 0.9974], ["Ga", 0.3412, 0.1712, 0.9981], ["Ga", 0.5076, 0.5028, 0.9987], ["Ga", 0.6752, 0.8318, 0.9967], ["Ga", 0.512, 0.0049, 0.998], ["Ga", 0.6753, 0.3396, 0.9989], ["Ga", 0.8411, 0.6723, 0.004], ["Ga", 0.8477, 0.1759, 0.999], ["N", 0.1786, 0.6751, 0.0141], ["N", 0.343, 0.0041, 0.0123], ["N", 0.1763, 0.1703, 0.0154], ["N", 0.3448, 0.5084, 0.0142], ["N", 0.5082, 0.8348, 0.0116], ["N", 0.5064, 0.3366, 0.013], ["N", 0.671, 0.6686, 0.0139], ["N", 0.8364, 0.0023, 0.0134], ["N", 0.677, 0.1718, 0.0125], ["N", 0.8373, 0.5027, 0.0156], ["N", 0.0111, 0.8403, 0.015], ["N", 0.0068, 0.3403, 0.0158], ["Ga", 0.1696, 0.669, 0.0565], ["Ga", 0.3347, 0.0005, 0.0554], ["Ga", 0.1687, 0.1664, 0.0574], ["Ga", 0.3364, 0.5031, 0.0568], ["Ga", 0.5013, 0.8336, 0.0551], ["Ga", 0.5006, 0.3336, 0.0558], ["Ga", 0.6663, 0.6672, 0.0565], ["Ga", 0.8325, 0.9998, 0.0562], ["Ga", 0.6677, 0.1672, 0.0557], ["Ga", 0.8327, 0.4992, 0.0575], ["Ga", 0.0025, 0.8345, 0.0572], ["Ga", 0.9995, 0.3334, 0.0578], ["N", 0.0, 0.5, 0.0706], ["N", 0.1667, 0.8333, 0.0706], ["N", 0.0, 0.0, 0.0706], ["N", 0.1667, 0.3333, 0.0706], ["N", 0.3333, 0.6667, 0.0706], ["N", 0.3333, 0.1667, 0.0706], ["N", 0.5, 0.5, 0.0706], ["N", 0.6667, 0.8333, 0.0706], ["N", 0.5, 0.0, 0.0706], ["N", 0.6667, 0.3333, 0.0706], ["N", 0.8333, 0.6667, 0.0706], ["N", 0.8333, 0.1667, 0.0706], ["Ga", 0.0, 0.5, 0.1132], ["Ga", 0.1667, 0.8333, 0.1132], ["Ga", 0.0, 0.0, 0.1132], ["Ga", 0.1667, 0.3333, 0.1132], ["Ga", 0.3333, 0.6667, 0.1132], ["Ga", 0.3333, 0.1667, 0.1132], ["Ga", 0.5, 0.5, 0.1132], ["Ga", 0.6667, 0.8333, 0.1132], ["Ga", 0.5, 0.0, 0.1132], ["Ga", 0.6667, 0.3333, 0.1132], ["Ga", 0.8333, 0.6667, 0.1132], ["Ga", 0.8333, 0.1667, 0.1132], ["N", 0.1667, 0.6667, 0.1272], ["N", 0.3333, 1.0, 0.1272], ["N", 0.1667, 0.1667, 0.1272], ["N", 0.3333, 0.5, 0.1272], ["N", 0.5, 0.8333, 0.1272], ["N", 0.5, 0.3333, 0.1272], ["N", 0.6667, 0.6667, 0.1272], ["N", 0.8333, 1.0, 0.1272], ["N", 0.6667, 0.1667, 0.1272], ["N", 0.8333, 0.5, 0.1272], ["N", 0.0, 0.8333, 0.1272], ["N", 1.0, 0.3333, 0.1272], ["Ga", 0.1667, 0.6667, 0.1698], ["Ga", 0.3333, 1.0, 0.1698], ["Ga", 0.1667, 0.1667, 0.1698], ["Ga", 0.3333, 0.5, 0.1698], ["Ga", 0.5, 0.8333, 0.1698], ["Ga", 0.5, 0.3333, 0.1698], ["Ga", 0.6667, 0.6667, 0.1698], ["Ga", 0.8333, 1.0, 0.1698], ["Ga", 0.6667, 0.1667, 0.1698], ["Ga", 0.8333, 0.5, 0.1698], ["Ga", 0.0, 0.8333, 0.1698], ["Ga", 1.0, 0.3333, 0.1698], ["N", 0.0, 0.5, 0.1838], ["N", 0.1667, 0.8333, 0.1838], ["N", 0.0, 0.0, 0.1838], ["N", 0.1667, 0.3333, 0.1838], ["N", 0.3333, 0.6667, 0.1838], ["N", 0.3333, 0.1667, 0.1838], ["N", 0.5, 0.5, 0.1838], ["N", 0.6667, 0.8333, 0.1838], ["N", 0.5, 0.0, 0.1838], ["N", 0.6667, 0.3333, 0.1838], ["N", 0.8333, 0.6667, 0.1838], ["N", 0.8333, 0.1667, 0.1838], ["Ga", 0.0, 0.5, 0.2264], ["Ga", 0.1667, 0.8333, 0.2264], ["Ga", 0.0, 0.0, 0.2264], ["Ga", 0.1667, 0.3333, 0.2264], ["Ga", 0.3333, 0.6667, 0.2264], ["Ga", 0.3333, 0.1667, 0.2264], ["Ga", 0.5, 0.5, 0.2264], ["Ga", 0.6667, 0.8333, 0.2264], ["Ga", 0.5, 0.0, 0.2264], ["Ga", 0.6667, 0.3333, 0.2264], ["Ga", 0.8333, 0.6667, 0.2264], ["Ga", 0.8333, 0.1667, 0.2264], ["N", 0.1667, 0.6667, 0.2404], ["N", 0.3333, 1.0, 0.2404], ["N", 0.1667, 0.1667, 0.2404], ["N", 0.3333, 0.5, 0.2404], ["N", 0.5, 0.8333, 0.2404], ["N", 0.5, 0.3333, 0.2404], ["N", 0.6667, 0.6667, 0.2404], ["N", 0.8333, 1.0, 0.2404], ["N", 0.6667, 0.1667, 0.2404], ["N", 0.8333, 0.5, 0.2404], ["N", 0.0, 0.8333, 0.2404], ["N", 1.0, 0.3333, 0.2404], ["H", 0.3333, 1.0, 0.2626], ["H", 0.1667, 0.1667, 0.2626], ["H", 0.3333, 0.5, 0.2626], ["H", 0.5, 0.8333, 0.2626], ["H", 0.6667, 0.6667, 0.2626], ["H", 0.6667, 0.1667, 0.2626], ["H", 0.8333, 0.5, 0.2626], ["H", 0.0, 0.8333, 0.2626], ["H", 1.0, 0.3333, 0.2626], ["O", 0.6967, 0.2052, 0.9073], ["O", 0.1759, 0.3361, 0.9654], ["O", 0.1265, 0.1275, 0.6945], ["Sm", 0.7172, 0.8904, 0.7156], ["Si", 0.0057, 0.4639, 0.8652], ["Sm", 0.3647, 0.842, 0.9308], ["O", 0.8915, 0.8814, 0.8083], ["N", 0.2338, 0.4671, 0.6964], ["Si", 0.9177, 0.5301, 0.7223], ["O", 0.3679, 0.0518, 0.7151], ["N", 0.3553, 0.5913, 0.8133], ["O", 0.0845, 0.8497, 0.7621], ["Si", 0.545, 0.6643, 0.7573], ["Si", 0.1851, 0.5028, 0.8167], ["N", 0.1763, 0.8443, 0.8196], ["O", 0.3794, 0.5514, 0.7503], ["N", 0.812, 0.6368, 0.6556], ["Sm", 0.2127, 0.7028, 0.678], ["Sm", 0.294, 0.9256, 0.8636], ["N", 0.9221, 0.6102, 0.9168], ["O", 0.8874, 0.631, 0.812], ["O", 0.0929, 0.8691, 0.8895], ["O", 0.5579, 0.4252, 0.9002], ["N", 0.585, 0.8367, 0.7581], ["Si", 0.1663, 0.1411, 0.6604], ["O", 0.9082, 0.2797, 0.7681], ["O", 0.3466, 0.7614, 0.8782], ["Si", 0.0468, 0.1939, 0.9507], ["Si", 0.5364, 0.8801, 0.6698], ["Si", 0.8283, 0.2407, 0.7355], ["O", 0.9621, 0.4904, 0.655], ["O", 0.3149, 0.1517, 0.6517], ["O", 0.1545, 0.3024, 0.7445], ["Sm", 0.6953, 0.6364, 0.9291], ["N", 0.8989, 0.2008, 0.9577], ["O", 0.6974, 0.8211, 0.9562], ["Si", 0.4731, 0.4783, 0.879], ["Sm", 0.4948, 0.9962, 0.7442], ["Si", 0.3611, 0.5653, 0.6706], ["N", 0.5952, 0.6215, 0.7906], ["O", 0.3456, 0.1664, 0.9576], ["O", 0.0281, 0.0439, 0.9626], ["Sm", 0.7375, 0.1182, 0.8672], ["Sm", 0.9776, 0.8191, 0.6798], ["Si", 0.5014, 0.7697, 0.8786], ["N", 0.2896, 0.0833, 0.7803], ["O", 0.5923, 0.8122, 0.8475], ["O", 0.1416, 0.1193, 0.8274], ["O", 0.8653, 0.6873, 0.964], ["O", 0.8682, 0.5391, 0.7549], ["N", 0.4673, 0.5139, 0.6559], ["N", 0.155, 0.8224, 0.9554], ["O", 0.8635, 0.1308, 0.7205], ["Sm", 0.1714, 0.0129, 0.9305], ["Sm", 0.4983, 0.1269, 0.6756], ["O", 0.5275, 0.0364, 0.8469], ["O", 0.5764, 0.907, 0.8999], ["Si", 0.0461, 0.6823, 0.8246], ["O", 0.3626, 0.3409, 0.8038], ["O", 0.5251, 0.5099, 0.8441], ["O", 0.0007, 0.1044, 0.7798], ["O", 0.6684, 0.8734, 0.6545], ["Sm", 0.8663, 0.7453, 0.7636], ["Sm", 0.0758, 0.233, 0.8747], ["O", 0.2589, 0.5837, 0.6457], ["Si", 0.0483, 0.2636, 0.7717], ["Sm", 0.5262, 0.2301, 0.9263], ["Sm", 0.5853, 0.4964, 0.6914], ["Si", 0.8115, 0.4838, 0.6629], ["O", 0.5106, 0.5092, 0.9578], ["O", 0.3339, 0.6559, 0.956], ["O", 0.8696, 0.3479, 0.8473], ["O", 0.0436, 0.6714, 0.7087], ["O", 0.1385, 0.4547, 0.8504], ["O", 0.5445, 0.0534, 0.7929], ["Sm", 0.8331, 0.4105, 0.7977], ["Sm", 0.2382, 0.122, 0.734], ["O", 0.1536, 0.2731, 0.6483], ["Sm", 0.3319, 0.4784, 0.9329], ["O", 0.3086, 0.3685, 0.8825], ["O", 0.0188, 0.4013, 0.8963], ["O", 0.1396, 0.8141, 0.6529], ["O", 0.8728, 0.0889, 0.8959], ["Si", 0.4513, 0.5093, 0.8111], ["O", 0.32, 0.8443, 0.7727], ["N", 0.5061, 0.6325, 0.8957], ["O", 0.384, 0.1373, 0.8336], ["O", 0.3584, 0.0256, 0.9075], ["O", 0.3881, 0.3523, 0.7199], ["O", 0.0301, 0.997, 0.6481], ["O", 0.6759, 0.2133, 0.7401], ["O", 0.1264, 0.2029, 0.9198], ["Si", 0.9652, 0.7057, 0.8862], ["O", 0.8487, 0.1837, 0.6531], ["O", 0.0808, 0.566, 0.8075], ["N", 0.0275, 0.63, 0.8609], ["O", 0.8942, 0.8549, 0.7207], ["O", 0.6876, 0.3478, 0.9587], ["Si", 0.979, 0.0477, 0.8138], ["O", 0.8238, 0.7095, 0.8768], ["Sm", 0.7342, 0.7167, 0.8356], ["Si", 0.2946, 0.4292, 0.7263], ["Si", 0.5273, 0.1365, 0.8202], ["Sm", 0.871, 0.3706, 0.9321], ["O", 0.9084, 0.1044, 0.8366], ["Si", 0.217, 0.9024, 0.784], ["Sm", 0.727, 0.0099, 0.9339], ["O", 0.5937, 0.995, 0.6981], ["O", 0.7859, 0.4848, 0.7001], ["O", 0.6373, 0.2977, 0.8164], ["O", 0.9371, 0.3908, 0.7185], ["O", 0.5298, 0.0001, 0.9573], ["O", 0.118, 0.3564, 0.7996], ["Si", 0.9967, 0.6737, 0.9496], ["Si", 0.2935, 0.1733, 0.8098], ["N", 0.4445, 0.9368, 0.6506], ["Sm", 0.4864, 0.8283, 0.8032], ["Sm", 0.0078, 0.2774, 0.6828], ["O", 0.6384, 0.6502, 0.7305], ["N", 0.4385, 0.7273, 0.6875], ["O", 0.003, 0.5395, 0.9641], ["N", 0.6552, 0.3396, 0.6553]]}, "structure_after_r2scan": {"lattice_angstrom": [[9.567, 5.524, 0.0], [-9.567, 5.524, 0.0], [0.0, 0.0, 45.877]], "sites_fractional": [["Ga", 0.9933, 0.4979, 0.6115], ["Ga", 0.1612, 0.8327, 0.6119], ["Ga", 0.9962, 0.9985, 0.6072], ["Ga", 0.1639, 0.3305, 0.6071], ["Ga", 0.3234, 0.6608, 0.6096], ["Ga", 0.3311, 0.1668, 0.6084], ["Ga", 0.4926, 0.5049, 0.6146], ["Ga", 0.6656, 0.8371, 0.6127], ["Ga", 0.4903, 0.9905, 0.6109], ["Ga", 0.6567, 0.3297, 0.6124], ["Ga", 0.8241, 0.6623, 0.6122], ["Ga", 0.8288, 0.1659, 0.6131], ["N", 0.1585, 0.6656, 0.5975], ["N", 0.3274, 0.9978, 0.5969], ["N", 0.1645, 0.1636, 0.5947], ["N", 0.3288, 0.4984, 0.5961], ["N", 0.495, 0.8264, 0.5973], ["N", 0.495, 0.3379, 0.5979], ["N", 0.6618, 0.6688, 0.5985], ["N", 0.83, 0.001, 0.5971], ["N", 0.6588, 0.1624, 0.5983], ["N", 0.8265, 0.496, 0.5974], ["N", 0.9931, 0.8281, 0.5973], ["N", 0.9967, 0.3342, 0.5974], ["Ga", 0.1651, 0.6663, 0.555], ["Ga", 0.3326, 0.9993, 0.5546], ["Ga", 0.1669, 0.1663, 0.5532], ["Ga", 0.3343, 0.5003, 0.5544], ["Ga", 0.5001, 0.8324, 0.5549], ["Ga", 0.5004, 0.3354, 0.5553], ["Ga", 0.6659, 0.6671, 0.5559], ["Ga", 0.8319, 0.0002, 0.5548], ["Ga", 0.666, 0.1666, 0.5557], ["Ga", 0.8324, 0.4995, 0.5552], ["Ga", 0.9989, 0.8315, 0.5549], ["Ga", 0.9988, 0.3336, 0.5549], ["N", 0.0, 0.5, 0.541], ["N", 0.1667, 0.8333, 0.541], ["N", 0.0, 0.0, 0.541], ["N", 0.1667, 0.3333, 0.541], ["N", 0.3333, 0.6667, 0.541], ["N", 0.3333, 0.1667, 0.541], ["N", 0.5, 0.5, 0.541], ["N", 0.6667, 0.8333, 0.541], ["N", 0.5, 0.0, 0.541], ["N", 0.6667, 0.3333, 0.541], ["N", 0.8333, 0.6667, 0.541], ["N", 0.8333, 0.1667, 0.541], ["Ga", 0.0, 0.5, 0.4984], ["Ga", 0.1667, 0.8333, 0.4984], ["Ga", 0.0, 0.0, 0.4984], ["Ga", 0.1667, 0.3333, 0.4984], ["Ga", 0.3333, 0.6667, 0.4984], ["Ga", 0.3333, 0.1667, 0.4984], ["Ga", 0.5, 0.5, 0.4984], ["Ga", 0.6667, 0.8333, 0.4984], ["Ga", 0.5, 0.0, 0.4984], ["Ga", 0.6667, 0.3333, 0.4984], ["Ga", 0.8333, 0.6667, 0.4984], ["Ga", 0.8333, 0.1667, 0.4984], ["N", 0.1667, 0.6667, 0.4844], ["N", 0.3333, 1.0, 0.4844], ["N", 0.1667, 0.1667, 0.4844], ["N", 0.3333, 0.5, 0.4844], ["N", 0.5, 0.8333, 0.4844], ["N", 0.5, 0.3333, 0.4844], ["N", 0.6667, 0.6667, 0.4844], ["N", 0.8333, 1.0, 0.4844], ["N", 0.6667, 0.1667, 0.4844], ["N", 0.8333, 0.5, 0.4844], ["N", 0.0, 0.8333, 0.4844], ["N", 1.0, 0.3333, 0.4844], ["Ga", 0.1667, 0.6667, 0.4417], ["Ga", 0.3333, 1.0, 0.4417], ["Ga", 0.1667, 0.1667, 0.4417], ["Ga", 0.3333, 0.5, 0.4417], ["Ga", 0.5, 0.8333, 0.4417], ["Ga", 0.5, 0.3333, 0.4417], ["Ga", 0.6667, 0.6667, 0.4417], ["Ga", 0.8333, 1.0, 0.4417], ["Ga", 0.6667, 0.1667, 0.4417], ["Ga", 0.8333, 0.5, 0.4417], ["Ga", 0.0, 0.8333, 0.4417], ["Ga", 1.0, 0.3333, 0.4417], ["N", 0.0, 0.5, 0.4278], ["N", 0.1667, 0.8333, 0.4278], ["N", 0.0, 0.0, 0.4278], ["N", 0.1667, 0.3333, 0.4278], ["N", 0.3333, 0.6667, 0.4278], ["N", 0.3333, 0.1667, 0.4278], ["N", 0.5, 0.5, 0.4278], ["N", 0.6667, 0.8333, 0.4278], ["N", 0.5, 0.0, 0.4278], ["N", 0.6667, 0.3333, 0.4278], ["N", 0.8333, 0.6667, 0.4278], ["N", 0.8333, 0.1667, 0.4278], ["Ga", 0.0, 0.5, 0.3851], ["Ga", 0.1667, 0.8333, 0.3851], ["Ga", 0.0, 0.0, 0.3851], ["Ga", 0.1667, 0.3333, 0.3851], ["Ga", 0.3333, 0.6667, 0.3851], ["Ga", 0.3333, 0.1667, 0.3851], ["Ga", 0.5, 0.5, 0.3851], ["Ga", 0.6667, 0.8333, 0.3851], ["Ga", 0.5, 0.0, 0.3851], ["Ga", 0.6667, 0.3333, 0.3851], ["Ga", 0.8333, 0.6667, 0.3851], ["Ga", 0.8333, 0.1667, 0.3851], ["N", 0.1667, 0.6667, 0.3712], ["N", 0.3333, 1.0, 0.3712], ["N", 0.1667, 0.1667, 0.3712], ["N", 0.3333, 0.5, 0.3712], ["N", 0.5, 0.8333, 0.3712], ["N", 0.5, 0.3333, 0.3712], ["N", 0.6667, 0.6667, 0.3712], ["N", 0.8333, 1.0, 0.3712], ["N", 0.6667, 0.1667, 0.3712], ["N", 0.8333, 0.5, 0.3712], ["N", 0.0, 0.8333, 0.3712], ["N", 1.0, 0.3333, 0.3712], ["H", 0.3333, 1.0, 0.349], ["H", 0.1667, 0.1667, 0.349], ["H", 0.3333, 0.5, 0.349], ["H", 0.5, 0.8333, 0.349], ["H", 0.6667, 0.6667, 0.349], ["H", 0.6667, 0.1667, 0.349], ["H", 0.8333, 0.5, 0.349], ["H", 0.0, 0.8333, 0.349], ["H", 1.0, 0.3333, 0.349], ["Ga", 0.0044, 0.5046, 0.0038], ["Ga", 0.1702, 0.8354, 0.9984], ["Ga", 0.0014, 0.0021, 0.003], ["Ga", 0.1724, 0.3372, 0.0065], ["Ga", 0.3354, 0.6656, 0.9986], ["Ga", 0.3357, 0.1667, 0.9987], ["Ga", 0.5004, 0.4971, 0.9977], ["Ga", 0.6692, 0.8266, 0.998], ["Ga", 0.5066, 0.0015, 0.9988], ["Ga", 0.6731, 0.3386, 0.9983], ["Ga", 0.8366, 0.669, 0.0044], ["Ga", 0.8431, 0.1748, 0.9993], ["N", 0.1739, 0.672, 0.0145], ["N", 0.3381, 0.0002, 0.0128], ["N", 0.1716, 0.1667, 0.0157], ["N", 0.3415, 0.5052, 0.0146], ["N", 0.5044, 0.8325, 0.0125], ["N", 0.5029, 0.3331, 0.0127], ["N", 0.6654, 0.6627, 0.0141], ["N", 0.8315, 0.9999, 0.0136], ["N", 0.6727, 0.1702, 0.0126], ["N", 0.8345, 0.5003, 0.0158], ["N", 0.0062, 0.8382, 0.0151], ["N", 0.0035, 0.3379, 0.0162], ["Ga", 0.1688, 0.6685, 0.0566], ["Ga", 0.334, 0.9999, 0.0557], ["Ga", 0.1681, 0.1658, 0.0576], ["Ga", 0.3364, 0.5028, 0.0569], ["Ga", 0.5007, 0.8333, 0.0555], ["Ga", 0.5005, 0.3336, 0.0556], ["Ga", 0.6652, 0.6661, 0.0565], ["Ga", 0.8318, 0.9996, 0.0563], ["Ga", 0.6673, 0.1673, 0.0556], ["Ga", 0.8323, 0.4988, 0.0575], ["Ga", 0.0019, 0.8343, 0.0573], ["Ga", 0.999, 0.3334, 0.0579], ["N", 0.0, 0.5, 0.0706], ["N", 0.1667, 0.8333, 0.0706], ["N", 0.0, 0.0, 0.0706], ["N", 0.1667, 0.3333, 0.0706], ["N", 0.3333, 0.6667, 0.0706], ["N", 0.3333, 0.1667, 0.0706], ["N", 0.5, 0.5, 0.0706], ["N", 0.6667, 0.8333, 0.0706], ["N", 0.5, 0.0, 0.0706], ["N", 0.6667, 0.3333, 0.0706], ["N", 0.8333, 0.6667, 0.0706], ["N", 0.8333, 0.1667, 0.0706], ["Ga", 0.0, 0.5, 0.1132], ["Ga", 0.1667, 0.8333, 0.1132], ["Ga", 0.0, 0.0, 0.1132], ["Ga", 0.1667, 0.3333, 0.1132], ["Ga", 0.3333, 0.6667, 0.1132], ["Ga", 0.3333, 0.1667, 0.1132], ["Ga", 0.5, 0.5, 0.1132], ["Ga", 0.6667, 0.8333, 0.1132], ["Ga", 0.5, 0.0, 0.1132], ["Ga", 0.6667, 0.3333, 0.1132], ["Ga", 0.8333, 0.6667, 0.1132], ["Ga", 0.8333, 0.1667, 0.1132], ["N", 0.1667, 0.6667, 0.1272], ["N", 0.3333, 1.0, 0.1272], ["N", 0.1667, 0.1667, 0.1272], ["N", 0.3333, 0.5, 0.1272], ["N", 0.5, 0.8333, 0.1272], ["N", 0.5, 0.3333, 0.1272], ["N", 0.6667, 0.6667, 0.1272], ["N", 0.8333, 1.0, 0.1272], ["N", 0.6667, 0.1667, 0.1272], ["N", 0.8333, 0.5, 0.1272], ["N", 0.0, 0.8333, 0.1272], ["N", 1.0, 0.3333, 0.1272], ["Ga", 0.1667, 0.6667, 0.1698], ["Ga", 0.3333, 1.0, 0.1698], ["Ga", 0.1667, 0.1667, 0.1698], ["Ga", 0.3333, 0.5, 0.1698], ["Ga", 0.5, 0.8333, 0.1698], ["Ga", 0.5, 0.3333, 0.1698], ["Ga", 0.6667, 0.6667, 0.1698], ["Ga", 0.8333, 1.0, 0.1698], ["Ga", 0.6667, 0.1667, 0.1698], ["Ga", 0.8333, 0.5, 0.1698], ["Ga", 0.0, 0.8333, 0.1698], ["Ga", 1.0, 0.3333, 0.1698], ["N", 0.0, 0.5, 0.1838], ["N", 0.1667, 0.8333, 0.1838], ["N", 0.0, 0.0, 0.1838], ["N", 0.1667, 0.3333, 0.1838], ["N", 0.3333, 0.6667, 0.1838], ["N", 0.3333, 0.1667, 0.1838], ["N", 0.5, 0.5, 0.1838], ["N", 0.6667, 0.8333, 0.1838], ["N", 0.5, 0.0, 0.1838], ["N", 0.6667, 0.3333, 0.1838], ["N", 0.8333, 0.6667, 0.1838], ["N", 0.8333, 0.1667, 0.1838], ["Ga", 0.0, 0.5, 0.2264], ["Ga", 0.1667, 0.8333, 0.2264], ["Ga", 0.0, 0.0, 0.2264], ["Ga", 0.1667, 0.3333, 0.2264], ["Ga", 0.3333, 0.6667, 0.2264], ["Ga", 0.3333, 0.1667, 0.2264], ["Ga", 0.5, 0.5, 0.2264], ["Ga", 0.6667, 0.8333, 0.2264], ["Ga", 0.5, 0.0, 0.2264], ["Ga", 0.6667, 0.3333, 0.2264], ["Ga", 0.8333, 0.6667, 0.2264], ["Ga", 0.8333, 0.1667, 0.2264], ["N", 0.1667, 0.6667, 0.2404], ["N", 0.3333, 1.0, 0.2404], ["N", 0.1667, 0.1667, 0.2404], ["N", 0.3333, 0.5, 0.2404], ["N", 0.5, 0.8333, 0.2404], ["N", 0.5, 0.3333, 0.2404], ["N", 0.6667, 0.6667, 0.2404], ["N", 0.8333, 1.0, 0.2404], ["N", 0.6667, 0.1667, 0.2404], ["N", 0.8333, 0.5, 0.2404], ["N", 0.0, 0.8333, 0.2404], ["N", 1.0, 0.3333, 0.2404], ["H", 0.3333, 1.0, 0.2626], ["H", 0.1667, 0.1667, 0.2626], ["H", 0.3333, 0.5, 0.2626], ["H", 0.5, 0.8333, 0.2626], ["H", 0.6667, 0.6667, 0.2626], ["H", 0.6667, 0.1667, 0.2626], ["H", 0.8333, 0.5, 0.2626], ["H", 0.0, 0.8333, 0.2626], ["H", 1.0, 0.3333, 0.2626], ["O", 0.6777, 0.1843, 0.9086], ["O", 0.1688, 0.3281, 0.9668], ["O", 0.1358, 0.1508, 0.6934], ["Sm", 0.7335, 0.909, 0.7154], ["Si", 0.0477, 0.4888, 0.8731], ["Sm", 0.3502, 0.8326, 0.9313], ["O", 0.9023, 0.8795, 0.8073], ["N", 0.2551, 0.4854, 0.6971], ["Si", 0.9219, 0.5415, 0.7212], ["O", 0.3341, 0.0025, 0.7132], ["N", 0.3452, 0.585, 0.8103], ["O", 0.0943, 0.8428, 0.7596], ["Si", 0.555, 0.6768, 0.7568], ["Si", 0.1766, 0.4955, 0.8171], ["N", 0.1487, 0.8228, 0.818], ["O", 0.395, 0.5599, 0.7487], ["N", 0.8161, 0.6401, 0.6536], ["Sm", 0.2561, 0.765, 0.685], ["Sm", 0.2743, 0.9071, 0.862], ["N", 0.9225, 0.607, 0.9172], ["O", 0.8652, 0.6057, 0.8121], ["O", 0.0746, 0.8632, 0.8879], ["O", 0.5572, 0.421, 0.8973], ["N", 0.5934, 0.8501, 0.7578], ["Si", 0.1701, 0.1568, 0.6596], ["O", 0.9195, 0.285, 0.768], ["O", 0.3358, 0.7477, 0.8762], ["Si", 0.0371, 0.1925, 0.9515], ["Si", 0.5587, 0.9024, 0.6694], ["Si", 0.8494, 0.2604, 0.7347], ["O", 0.956, 0.4826, 0.6533], ["O", 0.3152, 0.1604, 0.6505], ["O", 0.1657, 0.3148, 0.7458], ["Sm", 0.6836, 0.6231, 0.9296], ["N", 0.8914, 0.2016, 0.9581], ["O", 0.6834, 0.8063, 0.9578], ["Si", 0.4657, 0.4697, 0.8776], ["Sm", 0.5038, 0.0156, 0.7453], ["Si", 0.3753, 0.5894, 0.6715], ["N", 0.5939, 0.6294, 0.7905], ["O", 0.3307, 0.1536, 0.9586], ["O", 0.0112, 0.0388, 0.9627], ["Sm", 0.7183, 0.1065, 0.8669], ["Sm", 0.9798, 0.8257, 0.6772], ["Si", 0.4912, 0.7602, 0.8787], ["N", 0.2747, 0.076, 0.7812], ["O", 0.5889, 0.8103, 0.8486], ["O", 0.1411, 0.1215, 0.8275], ["O", 0.8594, 0.6794, 0.9646], ["O", 0.8626, 0.5423, 0.7532], ["N", 0.4743, 0.5338, 0.6543], ["N", 0.1451, 0.817, 0.9562], ["O", 0.8809, 0.1522, 0.7187], ["Sm", 0.1539, 0.0058, 0.9295], ["Sm", 0.4931, 0.1387, 0.6762], ["O", 0.4998, 0.9991, 0.838], ["O", 0.5613, 0.8983, 0.8995], ["Si", 0.0248, 0.6581, 0.824], ["O", 0.366, 0.3425, 0.8011], ["O", 0.5165, 0.5061, 0.8425], ["O", 0.0064, 0.1035, 0.778], ["O", 0.6835, 0.8903, 0.6526], ["Sm", 0.8654, 0.7456, 0.7645], ["Sm", 0.0629, 0.2249, 0.8717], ["O", 0.2743, 0.62, 0.6488], ["Si", 0.0581, 0.2672, 0.7724], ["Sm", 0.5132, 0.2286, 0.9264], ["Sm", 0.5856, 0.504, 0.6908], ["Si", 0.812, 0.4863, 0.6613], ["O", 0.4919, 0.4904, 0.957], ["O", 0.3271, 0.6519, 0.958], ["O", 0.9109, 0.3347, 0.8679], ["O", 0.0447, 0.6848, 0.7083], ["O", 0.1578, 0.4706, 0.8519], ["O", 0.5708, 0.1441, 0.7889], ["Sm", 0.7867, 0.3756, 0.7917], ["Sm", 0.1739, 0.0613, 0.7349], ["O", 0.1646, 0.2907, 0.6465], ["Sm", 0.3004, 0.4696, 0.9298], ["O", 0.3035, 0.3528, 0.8806], ["O", 0.1029, 0.4791, 0.9054], ["O", 0.1511, 0.8252, 0.6522], ["O", 0.8621, 0.0717, 0.8948], ["Si", 0.4475, 0.51, 0.8094], ["O", 0.3383, 0.8656, 0.7771], ["N", 0.4952, 0.6223, 0.8942], ["O", 0.394, 0.1558, 0.8336], ["O", 0.3443, 0.0191, 0.906], ["O", 0.3989, 0.3557, 0.7191], ["O", 0.0345, 0.0124, 0.6472], ["O", 0.6997, 0.2413, 0.7403], ["O", 0.1129, 0.2083, 0.92], ["Si", 0.9556, 0.6971, 0.8865], ["O", 0.8493, 0.1841, 0.6516], ["O", 0.0595, 0.5413, 0.8075], ["N", 0.0244, 0.6253, 0.8613], ["O", 0.932, 0.8919, 0.723], ["O", 0.6885, 0.3512, 0.9581], ["Si", 0.9806, 0.0454, 0.8123], ["O", 0.8101, 0.6922, 0.8782], ["Sm", 0.733, 0.7203, 0.8369], ["Si", 0.3062, 0.4306, 0.726], ["Si", 0.533, 0.1463, 0.8228], ["Sm", 0.8696, 0.3655, 0.928], ["O", 0.8949, 0.0917, 0.8331], ["Si", 0.2124, 0.8991, 0.7852], ["Sm", 0.7175, 0.9994, 0.9351], ["O", 0.6097, 0.0182, 0.6976], ["O", 0.7923, 0.488, 0.6983], ["O", 0.6768, 0.2752, 0.8349], ["O", 0.9574, 0.4135, 0.7196], ["O", 0.5184, 0.9952, 0.9582], ["O", 0.113, 0.3405, 0.8033], ["Si", 0.9903, 0.6655, 0.9505], ["Si", 0.2939, 0.1769, 0.8094], ["N", 0.4577, 0.9516, 0.651], ["Sm", 0.4849, 0.8214, 0.8045], ["Sm", 0.0191, 0.3115, 0.6794], ["O", 0.6619, 0.6709, 0.7317], ["N", 0.4714, 0.7512, 0.6888], ["O", 0.996, 0.5308, 0.9643], ["N", 0.6538, 0.3471, 0.6539]]}, "definitions": "The barrier for holes is the channel's valence edge less the insulator's, and that for electrons is the insulator's conduction edge less the channel's. By our own rule, the glass's valence edge passes over one filled level for every 20 anions, which in oxides usually puts it 0.2 to 0.7 eV under the highest, and with nitrogen can put it further. Its conduction edge passes over up to as many empty levels that are spread over fewer than ten atoms.", "run_times": ["r²SCAN and HSE06 on the channel's crystal in our DFT code (4 atoms): 11 s on 16 vCPUs (Intel Xeon).", "melt, quench and vibrations of the glass with PET-MAD, 6 runs (109 atoms): 1,698 to 2,359 s each on 4 vCPUs (AMD EPYC).", "r²SCAN relaxation of the glass in our DFT code, 6 runs (109 atoms): 157 to 579 s each on 16 vCPUs (AMD EPYC, Intel Xeon).", "levels of the glass in our DFT code, once with HSE06 and twice with dielectric-dependent PBE0, 6 runs (109 atoms): 177 to 545 s each on 16 vCPUs (AMD EPYC, Intel Xeon).", "melt and quench of the insulator on the channel with PET-MAD, 10 runs (290 atoms): 582 to 1,493 s each on 16 vCPUs (AMD EPYC, Intel Xeon).", "r²SCAN relaxation of the stack in our DFT code, 10 runs (380 atoms): 425 to 920 s each on 16 vCPUs (AMD EPYC, Intel Xeon)."]}